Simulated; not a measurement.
{"formula": "Th3NH5", "space_group": "C2/c", "property": "band gap", "method": {"name": "HSE06, without phonons or spin–orbit coupling, but for the values that name the coupling", "program": "dft", "known_error": "In our tests HSE06 closed several narrow gaps, of up to 0.3 eV, and an optical one of 0.75 eV. A zero can also be false where the real crystal has a lower symmetry."}, "notes": ["The calculation keeps the crystal's symmetry, so it could miss a gap that needs orbitals or charges to order, or atoms to pair."], "values": {"band_gap_eV": 0.0, "band_gap_with_spin_orbit_eV": 0.0}, "structure": {"cell": {"a": 12.454, "b": 5.534, "c": 7.837, "beta": 108.36}, "sites": [["N", "4e", 0, 0.2555, 0.25], ["H", "4e", 0, 0.7467, 0.25], ["H", "8f", 0.165, 0.2534, 0.0772], ["H", "8f", 0.1668, 0.2507, 0.5885], ["Th", "4a", 0, 0, 0], ["Th", "8f", 0.161, 0.4863, 0.3303]], "relaxed_in": "r²SCAN", "starting_structure": "a calculated one from the Alexandria database"}, "ground_state": {"method": "r²SCAN", "program": "dft", "energy_above_hull_meV_per_atom": 9, "band_gap_eV": 0.0, "band_gap_with_spin_orbit_eV": 0.0, "magnetic_order": "none"}, "notes_on_the_results": {"notes": ["When HSE06 is made self-consistent with spin–orbit coupling, there is still no gap."]}, "run_times": {"this_property": ["HSE06 single point with band energies (18 atoms, 60 k-points, bands at 7 k-points): 43 s on 16 vCPUs (Intel Xeon).", "r²SCAN+SOC single point with band energies (18 atoms, 120 k-points, with a search for the band edges over many further k-points): 46 s on 16 vCPUs (Intel Xeon).", "HSE06+SOC single point with band energies (18 atoms, 60 k-points, bands at 3 k-points): 7.2 min on 32 vCPUs (Intel Xeon).", "Together these used 4.3 vCPU-hours."]}}